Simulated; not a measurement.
{"material": "β-Al₀.₅In₀.₂₅Ga₁.₂₅O₃/β-Al₁.₂₅In₀.₂₅Ga₀.₅O₃ on β-Ga₂O₃(−201)", "family": "junctions of β-Ga₂O₃'s alloys", "design": {"substrate": "beta-Ga2O3", "face": "-201", "first": "beta-Al0.5In0.25Ga1.25O3", "second": "beta-Al1.25In0.25Ga0.5O3"}, "junction": "β-Al₀.₅In₀.₂₅Ga₁.₂₅O₃/β-Al₁.₂₅In₀.₂₅Ga₀.₅O₃ on β-Ga₂O₃(−201)", "structure": "β-gallia", "substrate": "β-Ga₂O₃", "face": "(−201)", "method": {"program": "dft", "version": "0.2.0 for most permittivities and relaxations of superlattices", "settings": "PAW at 520 eV. Each layer is relaxed in r²SCAN as a strained bulk crystal. Its band edges are those of a dielectric-dependent hybrid, which is PBE0 with its share of exact exchange set once to the inverse of the layer's electronic permittivity in r²SCAN. r²SCAN adds the shifts from a finer k-mesh and from spin–orbit coupling. The potentials at the atoms of an r²SCAN superlattice line up the two layers, whose middles are held while the interfaces relax, and the barriers are the mean of its two interfaces'."}, "check_against_measurements": {"summary": "The barrier for electrons was compared with 10 measured junctions of β-(Al,Ga)₂O₃ on β-Ga₂O₃ (Bhuiyan et al., 2020, 2021 and 2023; Wakabayashi et al., 2018), each a valence offset from photoemission plus measured gaps, with up to 52% Al, which was rounded to eighths. Its mean error was 0.07 eV in a value and 0.12 eV in a change between two junctions, but nine of the ten come from one laboratory and are uncertain by 0.15 to 0.2 eV, and four are on (100), which isn't offered here since its calculated value depends by up to 0.2 eV on where the alloy's cell is cut. The barrier for holes, on which the type of alignment rests, failed its check, and the face's effect, alloys with In or more Al, other substrates and the gaps are unchecked.", "properties": {"barrier for electrons": {"bar": "met", "least_change_taken_as_resolved": "0.2 eV"}}, "failed": {"barrier for holes": "an error in a change of 0.133 eV, against a bar of 0.06 and 0.125 for predicting no change"}}, "warnings": "An alloy is one small ordered cell, the interfaces are undoped, and the atoms don't vibrate. Whether a layer could be grown, or would relax its strain, separate or take another structure, is untested.", "definitions": "The barrier for electrons is the second layer's conduction edge less the first's, and that for holes is the first's valence edge less the second's. Of the four methods, the last is the result, and the only one that the check against measurements speaks of. The substrate only sets the lattice in the plane. Strain is positive under tension, against a lattice that in an alloy is interpolated linearly between calculated ones.", "barriers_from_the_first_layer_into_the_second_eV": {"r²SCAN": {"electrons": 0.433, "holes": 0.094}, "HSE06": {"electrons": 0.393, "holes": 0.124}, "dielectric-dependent hybrid": {"electrons": 0.478, "holes": 0.297}, "that hybrid with spin–orbit coupling": {"electrons": 0.479, "holes": 0.297}}, "calculated_alignment": "straddling (type I)", "layers": [{"material": "β-Al₀.₅In₀.₂₅Ga₁.₂₅O₃", "is_an_ordered_model_of_an_alloy": true, "strains_along_the_cell_vectors_in_the_plane_percent": [-0.81, -0.49], "principal_strains_in_the_plane_percent": [-0.81, -0.49], "strain_along_the_growth_percent": 0.56, "mean_bonds_A": {"In–O": 2.13, "Al–O": 1.953, "Ga–O": 1.993, "Ga–O in tetrahedra": 1.844}, "electronic_permittivity_r2scan": 3.59, "share_of_exact_exchange": 0.278, "orbitals_of_the_edges_r2scan": {"valence": {"O 2p": 0.983, "Ga 3d": 0.01}, "conduction": {"O 2s": 0.295, "O 2p": 0.065, "In 5s": 0.135, "Al 3s": 0.076, "Ga 4s": 0.415, "Ga 4p": 0.009}}, "gap_eV": {"r²SCAN": 3.067, "HSE06": 4.171, "dielectric-dependent hybrid": 5.182, "that hybrid with spin–orbit coupling": 5.183}, "structure_before_relaxing_A": {"symbols": ["O", "O", "O", "O", "O", "O", "O", "O", "O", "O", "O", "O", "In", "Al", "Ga", "Al", "Ga", "Ga", "Ga", "Ga"], "cell": [[14.736743, 0.0, 0.0], [0.0, 3.039, 0.0], [3.447411, 0.0, 4.710045]], "positions": [[3.297545, 0.0, 1.02208], [10.665917, 1.5195, 1.02208], [13.063611, 0.0, 1.03621], [5.695239, 1.5195, 1.03621], [8.222989, 0.0, 1.248162], [15.59136, 1.5195, 1.248162], [9.961166, 0.0, 3.461883], [2.592794, 1.5195, 3.461883], [5.120543, 0.0, 3.673835], [12.488915, 1.5195, 3.673835], [14.88661, 0.0, 3.687966], [7.518238, 1.5195, 3.687966], [5.031177, 0.0, 0.02826], [12.399549, 1.5195, 0.02826], [13.152977, 0.0, 4.681785], [5.784605, 1.5195, 4.681785], [14.73769, 0.0, 1.813368], [7.369318, 1.5195, 1.813368], [3.446465, 0.0, 2.896678], [10.814836, 1.5195, 2.896678]]}, "structure_after_relaxing_A": {"symbols": ["O", "O", "O", "O", "O", "O", "O", "O", "O", "O", "O", "O", "In", "Al", "Ga", "Al", "Ga", "Ga", "Ga", "Ga"], "cell": [[14.736743, 0.0, 0.0], [0.0, 3.039, 0.0], [3.454112, 0.0, 4.717903]], "positions": [[3.11031, 0.0, 1.056234], [10.776393, 1.5195, 0.9615], [13.049876, -0.0, 0.972454], [5.741629, 1.5195, 1.210007], [8.310127, 0.0, 1.256267], [15.54212, 1.5195, 1.235841], [10.129218, -0.0, 3.386073], [2.533009, 1.5195, 3.507521], [5.002428, 0.0, 3.795764], [12.593011, 1.5195, 3.669541], [14.956164, -0.0, 3.687212], [7.335273, 1.5195, 3.676792], [5.019824, -0.0, 0.00072], [12.425003, 1.5195, -0.020959], [13.24002, -0.0, 4.690929], [5.64737, 1.5195, 4.727805], [14.694509, -0.0, 1.818486], [7.435745, 1.5195, 1.824459], [3.382413, 0.0, 2.915677], [10.984115, 1.5195, 2.80671]]}}, {"material": "β-Al₁.₂₅In₀.₂₅Ga₀.₅O₃", "is_an_ordered_model_of_an_alloy": true, "strains_along_the_cell_vectors_in_the_plane_percent": [0.58, 1.13], "principal_strains_in_the_plane_percent": [0.58, 1.13], "strain_along_the_growth_percent": -0.6, "mean_bonds_A": {"In–O": 2.133, "Al–O": 1.959, "Al–O in tetrahedra": 1.786, "Ga–O in tetrahedra": 1.841}, "electronic_permittivity_r2scan": 3.32, "share_of_exact_exchange": 0.302, "orbitals_of_the_edges_r2scan": {"valence": {"O 2p": 0.978, "Al 3p": 0.013}, "conduction": {"O 2s": 0.278, "O 2p": 0.112, "In 5s": 0.177, "In 5p": 0.006, "Al 3s": 0.158, "Al 3p": 0.015, "Ga 4s": 0.25}}, "gap_eV": {"r²SCAN": 3.594, "HSE06": 4.688, "dielectric-dependent hybrid": 5.958, "that hybrid with spin–orbit coupling": 5.958}, "structure_before_relaxing_A": {"symbols": ["O", "O", "O", "O", "O", "O", "O", "O", "O", "O", "O", "O", "In", "Al", "Al", "Al", "Al", "Ga", "Al", "Ga"], "cell": [[14.736743, 0.0, 0.0], [0.0, 3.039, 0.0], [3.374731, 0.0, 4.610527]], "positions": [[3.281773, 0.0, 1.000484], [10.650145, 1.5195, 1.000484], [13.047622, 0.0, 1.014316], [5.67925, 1.5195, 1.014316], [8.203728, 0.0, 1.22179], [15.5721, 1.5195, 1.22179], [9.907746, 0.0, 3.388737], [2.539374, 1.5195, 3.388737], [5.063853, 0.0, 3.596211], [12.432225, 1.5195, 3.596211], [14.829701, 0.0, 3.610043], [7.461329, 1.5195, 3.610043], [5.030741, 0.0, 0.027663], [12.399113, 1.5195, 0.027663], [13.080733, 0.0, 4.582864], [5.712362, 1.5195, 4.582864], [14.709708, 0.0, 1.775053], [7.341336, 1.5195, 1.775053], [3.401766, 0.0, 2.835474], [10.770138, 1.5195, 2.835474]]}, "structure_after_relaxing_A": {"symbols": ["O", "O", "O", "O", "O", "O", "O", "O", "O", "O", "O", "O", "In", "Al", "Al", "Al", "Al", "Ga", "Al", "Ga"], "cell": [[14.736743, 0.0, 0.0], [0.0, 3.039, 0.0], [3.447708, 0.0, 4.60645]], "positions": [[3.0753, 0.0, 1.084934], [10.786564, 1.5195, 0.924691], [13.107304, 0.0, 0.940827], [5.779257, 1.5195, 1.164332], [8.39923, 0.0, 1.19437], [15.461669, 1.5195, 1.250026], [10.146071, 0.0, 3.333217], [2.551399, 1.5195, 3.383127], [4.890428, 0.0, 3.708285], [12.624684, 1.5195, 3.63986], [14.911138, 0.0, 3.560361], [7.292937, 1.5195, 3.579047], [4.986495, 0.0, 0.007771], [12.436574, 1.5195, -0.031652], [13.289766, 0.0, 4.57305], [5.584055, 1.5195, 4.620743], [14.695327, 0.0, 1.755765], [7.491988, 1.5195, 1.723781], [3.319764, 0.0, 2.875812], [11.014566, 1.5195, 2.776159]]}}], "superlattice": {"thicknesses_A": {"β-Al₀.₅In₀.₂₅Ga₁.₂₅O₃": 14.2, "β-Al₁.₂₅In₀.₂₅Ga₀.₅O₃": 13.8}, "atoms_held": [1, 4, 7, 10, 13, 16, 19, 22, 25, 28, 31, 34, 37, 40, 43, 46, 49, 52, 55, 58, 61, 64, 67, 70, 73, 76, 79, 82, 85, 88, 91, 94, 97, 100, 103, 106, 109, 112, 115, 118], "structure_before_relaxing_A": {"symbols": ["O", "O", "O", "O", "O", "O", "O", "O", "O", "O", "O", "O", "O", "O", "O", "O", "O", "O", "O", "O", "O", "O", "O", "O", "O", "O", "O", "O", "O", "O", "O", "O", "O", "O", "O", "O", "In", "In", "In", "Al", "Al", "Al", "Ga", "Ga", "Ga", "Al", "Al", "Al", "Ga", "Ga", "Ga", "Ga", "Ga", "Ga", "Ga", "Ga", "Ga", "Ga", "Ga", "Ga", "O", "O", "O", "O", "O", "O", "O", "O", "O", "O", "O", "O", "O", "O", "O", "O", "O", "O", "O", "O", "O", "O", "O", "O", "O", "O", "O", "O", "O", "O", "O", "O", "O", "O", "O", "O", "In", "In", "In", "Al", "Al", "Al", "Al", "Al", "Al", "Al", "Al", "Al", "Al", "Al", "Al", "Ga", "Ga", "Ga", "Al", "Al", "Al", "Ga", "Ga", "Ga"], "cell": [[14.736743, 0.0, 0.0], [0.0, 3.039, 0.0], [5.968717, 0.0, 27.973059]], "positions": [[3.11031, 0.0, 1.056234], [6.564422, 0.0, 5.774137], [10.018534, 0.0, 10.49204], [10.776393, 1.5195, 0.9615], [14.230505, 1.5195, 5.679403], [2.947874, 1.5195, 10.397306], [13.049876, 0.0, 0.972454], [1.767245, 0.0, 5.690357], [5.221357, 0.0, 10.40826], [5.741629, 1.5195, 1.210007], [9.195741, 1.5195, 5.92791], [12.649853, 1.5195, 10.645813], [8.310127, 0.0, 1.256267], [11.764239, 0.0, 5.97417], [15.218351, 0.0, 10.692073], [0.805377, 1.5195, 1.235841], [4.259489, 1.5195, 5.953744], [7.713601, 1.5195, 10.671647], [10.129218, 0.0, 3.386073], [13.58333, 0.0, 8.103976], [17.037442, 0.0, 12.821879], [2.533009, 1.5195, 3.507521], [5.987121, 1.5195, 8.225424], [9.441233, 1.5195, 12.943327], [5.002428, 0.0, 3.795764], [8.45654, 0.0, 8.513667], [11.910652, 0.0, 13.23157], [12.593011, 1.5195, 3.669541], [16.047123, 1.5195, 8.387444], [4.764492, 1.5195, 13.105347], [14.956164, 0.0, 3.687212], [3.673533, 0.0, 8.405115], [7.127645, 0.0, 13.123018], [7.335273, 1.5195, 3.676792], [10.789385, 1.5195, 8.394695], [14.243497, 1.5195, 13.112598], [5.019824, 0.0, 0.00072], [8.473936, 0.0, 4.718623], [11.928048, 0.0, 9.436526], [18.39372, 1.5195, 27.9521], [1.142372, 1.5195, 4.696944], [4.596484, 1.5195, 9.414847], [13.24002, 0.0, 4.690929], [16.694132, 0.0, 9.408832], [5.411501, 0.0, 14.126735], [5.64737, 1.5195, 4.727805], [9.101482, 1.5195, 9.445708], [12.555594, 1.5195, 14.163611], [14.694509, 0.0, 1.818486], [3.411878, 0.0, 6.536389], [6.86599, 0.0, 11.254292], [7.435745, 1.5195, 1.824459], [10.889857, 1.5195, 6.542362], [14.343969, 1.5195, 11.260265], [3.382413, 0.0, 2.915677], [6.836525, 0.0, 7.63358], [10.290637, 0.0, 12.351483], [10.984115, 1.5195, 2.80671], [14.438227, 1.5195, 7.524613], [3.155596, 1.5195, 12.242516], [13.437636, 0.0, 15.238643], [16.885344, 0.0, 19.845093], [5.596309, 0.0, 24.451543], [6.412157, 1.5195, 15.0784], [9.859865, 1.5195, 19.68485], [13.307573, 1.5195, 24.2913], [8.732897, 0.0, 15.094536], [12.180605, 0.0, 19.700986], [15.628313, 0.0, 24.307436], [16.141593, 1.5195, 15.318041], [4.852558, 1.5195, 19.924491], [8.300266, 1.5195, 24.530941], [4.024823, 0.0, 15.348079], [7.472531, 0.0, 19.954529], [10.920239, 0.0, 24.560979], [11.087262, 1.5195, 15.403735], [14.53497, 1.5195, 20.010185], [17.982678, 1.5195, 24.616635], [5.771664, 0.0, 17.486926], [9.219372, 0.0, 22.093376], [12.66708, 0.0, 26.699826], [12.913735, 1.5195, 17.536836], [16.361443, 1.5195, 22.143286], [19.809151, 1.5195, 26.749736], [15.252764, 0.0, 17.861994], [18.700472, 0.0, 22.468444], [7.411437, 0.0, 27.074894], [8.250277, 1.5195, 17.793569], [11.697985, 1.5195, 22.400019], [15.145693, 1.5195, 27.006469], [10.536731, 0.0, 17.71407], [13.984439, 0.0, 22.32052], [17.432147, 0.0, 26.92697], [17.655273, 1.5195, 17.732756], [6.366238, 1.5195, 22.339206], [9.813946, 1.5195, 26.945656], [15.348831, 0.0, 14.16148], [4.059796, 0.0, 18.76793], [7.507504, 0.0, 23.37438], [8.062167, 1.5195, 14.122057], [11.509875, 1.5195, 18.728507], [14.957583, 1.5195, 23.334957], [8.915359, 0.0, 18.726759], [12.363067, 0.0, 23.333209], [15.810775, 0.0, 27.939659], [15.946391, 1.5195, 18.774452], [19.394099, 1.5195, 23.380902], [2.136347, 1.5195, 0.014293], [10.32092, 0.0, 15.909474], [13.768628, 0.0, 20.515924], [17.216336, 0.0, 25.122374], [17.854324, 1.5195, 15.87749], [6.565289, 1.5195, 20.48394], [10.012997, 1.5195, 25.09039], [13.6821, 0.0, 17.029521], [17.129808, 0.0, 21.635971], [5.840773, 0.0, 26.242421], [6.640159, 1.5195, 16.929868], [10.087867, 1.5195, 21.536318], [13.535575, 1.5195, 26.142768]]}, "structure_after_relaxing_A": {"symbols": ["O", "O", "O", "O", "O", "O", "O", "O", "O", "O", "O", "O", "O", "O", "O", "O", "O", "O", "O", "O", "O", "O", "O", "O", "O", "O", "O", "O", "O", "O", "O", "O", "O", "O", "O", "O", "In", "In", "In", "Al", "Al", "Al", "Ga", "Ga", "Ga", "Al", "Al", "Al", "Ga", "Ga", "Ga", "Ga", "Ga", "Ga", "Ga", "Ga", "Ga", "Ga", "Ga", "Ga", "O", "O", "O", "O", "O", "O", "O", "O", "O", "O", "O", "O", "O", "O", "O", "O", "O", "O", "O", "O", "O", "O", "O", "O", "O", "O", "O", "O", "O", "O", "O", "O", "O", "O", "O", "O", "In", "In", "In", "Al", "Al", "Al", "Al", "Al", "Al", "Al", "Al", "Al", "Al", "Al", "Al", "Ga", "Ga", "Ga", "Al", "Al", "Al", "Ga", "Ga", "Ga"], "cell": [[14.736743, 0.0, 0.0], [0.0, 3.039, 0.0], [5.968717, 0.0, 27.973059]], "positions": [[3.095121, 0.0, 1.053846], [6.564422, 0.0, 5.774137], [10.019029, 0.0, 10.481414], [10.752941, 1.5195, 0.946498], [14.230505, 1.5195, 5.679403], [2.945205, 1.5195, 10.395794], [13.037494, 0.0, 0.962327], [1.767245, 0.0, 5.690357], [5.220403, 0.0, 10.405795], [5.7845, 1.5195, 1.211167], [9.195741, 1.5195, 5.92791], [12.636537, 1.5195, 10.649647], [8.384749, 0.0, 1.232324], [11.764239, 0.0, 5.97417], [15.210116, -0.0, 10.694159], [0.793967, 1.5195, 1.247733], [4.259489, 1.5195, 5.953744], [7.712379, 1.5195, 10.661386], [10.140288, -0.0, 3.389517], [13.58333, 0.0, 8.103976], [17.035829, 0.0, 12.818354], [2.530163, 1.5195, 3.509128], [5.987121, 1.5195, 8.225424], [9.446038, 1.5195, 12.911809], [4.998116, 0.0, 3.792159], [8.45654, 0.0, 8.513667], [11.893164, -0.0, 13.254766], [12.596598, 1.5195, 3.66088], [16.047123, 1.5195, 8.387444], [4.77704, 1.5195, 13.089537], [14.953419, -0.0, 3.689906], [3.673533, 0.0, 8.405115], [7.146847, 0.0, 13.108645], [7.349856, 1.5195, 3.659123], [10.789385, 1.5195, 8.394695], [14.214442, 1.5195, 13.111802], [5.012798, -0.0, 0.028473], [8.473936, 0.0, 4.718623], [11.926668, 0.0, 9.430735], [18.374597, 1.5195, 27.9483], [1.142372, 1.5195, 4.696944], [4.596091, 1.5195, 9.41357], [13.237882, 0.0, 4.690129], [16.694132, 0.0, 9.408832], [5.443236, 0.0, 14.103675], [5.646832, 1.5195, 4.719763], [9.101482, 1.5195, 9.445708], [12.528288, 1.5195, 14.18922], [14.682515, -0.0, 1.824387], [3.411878, 0.0, 6.536389], [6.868472, 0.0, 11.24554], [7.492518, 1.5195, 1.799291], [10.889857, 1.5195, 6.542362], [14.332564, 1.5195, 11.257711], [3.373662, 0.0, 2.914308], [6.836525, 0.0, 7.63358], [10.295622, 0.0, 12.334969], [10.98574, 1.5195, 2.795617], [14.438227, 1.5195, 7.524613], [3.158448, 1.5195, 12.241909], [13.452605, -0.0, 15.241201], [16.885344, 0.0, 19.845093], [5.595203, -0.0, 24.461488], [6.43799, 1.5195, 15.093528], [9.859865, 1.5195, 19.68485], [13.309033, 1.5195, 24.292999], [8.74547, -0.0, 15.102008], [12.180605, 0.0, 19.700986], [15.627641, -0.0, 24.30994], [16.09889, 1.5195, 15.315384], [4.852558, 1.5195, 19.924491], [8.311308, 1.5195, 24.52882], [3.951458, -0.0, 15.371147], [7.472531, 0.0, 19.954529], [10.927049, 0.0, 24.558345], [11.09843, 1.5195, 15.394217], [14.53497, 1.5195, 20.010185], [17.982572, 1.5195, 24.626246], [5.762176, 0.0, 17.484054], [9.219372, 0.0, 22.093376], [12.666255, -0.0, 26.702931], [12.917055, 1.5195, 17.535608], [16.361443, 1.5195, 22.143286], [19.80372, 1.5195, 26.778049], [15.257153, -0.0, 17.867234], [18.700472, 0.0, 22.468444], [7.426541, 0.0, 27.055335], [8.248528, 1.5195, 17.800281], [11.697985, 1.5195, 22.400019], [15.12993, 1.5195, 27.024232], [10.539197, 0.0, 17.711933], [13.984439, 0.0, 22.32052], [17.412446, -0.0, 26.940366], [17.641054, 1.5195, 17.748844], [6.366238, 1.5195, 22.339206], [9.841183, 1.5195, 26.945428], [15.354066, 0.0, 14.132222], [4.059796, 0.0, 18.76793], [7.508764, -0.0, 23.380707], [8.082801, 1.5195, 14.124845], [11.509875, 1.5195, 18.728507], [14.957271, 1.5195, 23.335814], [8.916747, -0.0, 18.727543], [12.363067, 0.0, 23.333209], [15.78093, -0.0, 27.962241], [15.946696, 1.5195, 18.782961], [19.394099, 1.5195, 23.380902], [2.162002, 1.5195, -0.009777], [10.3308, 0.0, 15.905089], [13.768628, 0.0, 20.515924], [17.212163, -0.0, 25.130502], [17.79817, 1.5195, 15.899808], [6.565289, 1.5195, 20.48394], [10.023465, 1.5195, 25.0921], [13.691577, -0.0, 17.031069], [17.129808, 0.0, 21.635971], [5.83808, -0.0, 26.257155], [6.639213, 1.5195, 16.940339], [10.087867, 1.5195, 21.536318], [13.531164, 1.5195, 26.14445]]}}, "run_times": ["r²SCAN relaxation of a strained layer in the DFT code (20 atoms): 26 s on 16 vCPUs (AMD EPYC).", "r²SCAN bands and permittivity of a strained layer in the DFT code (20 atoms): 62 s on 16 vCPUs (AMD EPYC).", "r²SCAN, HSE06, dielectric-dependent hybrid and spin–orbit levels of a strained layer in the DFT code (20 atoms): 37 s on 16 vCPUs (AMD EPYC).", "r²SCAN relaxation of a strained layer in the DFT code (20 atoms): 44 s on 16 vCPUs (AMD EPYC).", "r²SCAN bands and permittivity of a strained layer in the DFT code (20 atoms): 147 s on 16 vCPUs (AMD EPYC).", "r²SCAN, HSE06, dielectric-dependent hybrid and spin–orbit levels of a strained layer in the DFT code (20 atoms): 56 s on 16 vCPUs (Intel Xeon).", "r²SCAN relaxation of the superlattice (120 atoms): 49 s on 16 vCPUs (AMD EPYC)."]}